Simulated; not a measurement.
{"formula": "Ba4GaO", "space_group": "Pmn2_1", "property": "magnetic ground state among collinear orders", "method": {"name": "r²SCAN", "program": "dft", "known_error": "On metals with no moment on V to Ni or in an f shell in our tests, it told rightly whether a magnet has a net moment or is an antiferromagnet in 4 of 7, gave moments to 7 of 18 that have no magnetic order, and made weak magnets' moments several times too large. Its competing phases and elements may have used any of our builds. Put on one zero, their energies agreed within 0.13 meV per atom in nine of ten, but about one magnetic run in fifty ended in another state."}, "notes": ["The moments are spins alone, and a site's is that within a sphere whose radius is about 0.4 of its atom's shortest bond.", "A label such as Ba1 counts that element's sites, in the structure's order.", "The polarisation is averaged over about 0.1 eV.", "r²SCAN can give a metal moments that are too large, or that the real one lacks, and can choose the wrong order."], "caution": "Some of these results are doubtful; see the notes after them.", "structure": {"cell": {"a": 10.874, "b": 7.765, "c": 5.75}, "sites": [["Ba", "2a", 0, 0.1125, 0], ["Ba", "2a", 0, 0.7907, 0.4953], ["Ba", "4b", 0.1851, 0.3136, 0.4969], ["Ga", "2a", 0, 0.5296, 0.9952], ["O", "2a", 0, 0.114, 0.4832]], "relaxed_in": "r²SCAN", "starting_structure": "a calculated one from the Alexandria database"}, "values": {"magnetic_order": "ferromagnetic", "kind_of_order_is_decided_in_this_method": false, "net_moment_μB_per_formula_unit": 1.15, "magnetisation_T": 0.055, "site_moments_μB": {"Ba1": 0.06, "Ga": -0.03}, "spin_polarisation_at_fermi_level_percent": 60, "list_of_orders": [{"order": "parallel spins", "energy_meV_per_magnetic_atom": 0}, {"order": "spins opposed in all of the Ga–Ga pairs at 6.17 Å (0.2 μB on Ga)", "energy_meV_per_magnetic_atom": 3.6}, {"order": "no moments", "energy_meV_per_magnetic_atom": 54}]}, "ground_state": {"method": "r²SCAN", "program": "dft", "energy_above_hull_meV_per_atom": 39}, "notes_on_the_results": {"notes": ["By their coarse meshes of k-points, the list's energies can be several meV off.", "The magnetic order is undecided, since the lowest states are too close to rank with confidence. One of them has opposed spins and no net moment, and the values are for another.", "This is the lowest state found from seven collinear starts. The list's distances and energies, per magnetic atom, are from rougher runs with fewer k-points, on the structure relaxed from parallel spins. With the two compared states relaxed and with the full k-points, the best other state lies 1.5 meV per magnetic atom higher. Most of the moment lies outside the spheres of the atoms that count as magnetic, so these energies aren't couplings between those atoms' spins. The atoms that count as magnetic here are 1/4 of the Ba and all of the Ga."]}}